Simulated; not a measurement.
{"formula": "Sc2Br3", "space_group": "C2/m", "property": "band gap", "method": {"name": "HSE06, without phonons or spin–orbit coupling, but for the values that name the coupling", "program": "dft", "known_error": "In our tests on 150 semiconductors to which it gave 1 to 4 eV, HSE06 missed the measured gap by 0.3 eV on average, and was up to about 1 eV too narrow in ionic ones."}, "notes": ["HSE06's band edges were sought on its k-mesh, at points where the ground state's bands lie at or near their edges, and where its own levels pointed to a narrower gap. So a place that symmetry doesn't fix is usually taken from those bands, and is only rough.", "Coordinates of k are in the reciprocal axes of the conventional cell."], "caution": "The crystal's structure or ground state is in some doubt; see the notes after the results.", "structure": {"cell": {"a": 16.684, "b": 3.637, "c": 9.739, "beta": 109.71}, "sites": [["Sc", "4i", 0.0782, 0, 0.2504], ["Sc", "4i", 0.4192, 0, 1.0341], ["Br", "4i", 0.0806, 0, 0.752], ["Br", "4i", 0.2005, 0, 0.1325], ["Br", "4i", 0.3597, 0, 0.5436]], "relaxed_in": "r²SCAN+rVV10", "starting_structure": "a calculated one, made by putting other elements into a structure from the Materials Project or the Crystallography Open Database and relaxing it with the learned potential PET-OMat"}, "values": {"band_gap_eV": 1.09, "gap_type": "indirect", "valence_top_at": "Γ", "conduction_bottom_at": "near k = (0, 0.45, 0.5)", "least_direct_gap_eV": 1.26, "least_direct_gap_at": "Γ", "band_gap_with_spin_orbit_eV": 1.09}, "ground_state": {"method": "r²SCAN+rVV10", "program": "dft", "energy_above_hull_meV_per_atom": 0, "band_gap_eV": 0.66, "magnetic_order": "none"}, "notes_on_the_results": {"notes": ["Spin–orbit coupling doesn't change the gap in r²SCAN on this structure, and so is taken not to change HSE06's.", "The remaining notes are on the crystal's structure and ground state.", "The crystal's relaxation moved far from the starting structure.", "An estimate puts this formula's other structure higher. It rests on a stored DFT result in the DFT code's r²SCAN, shifted by a fit to the scale of the DFT code's r²SCAN+rVV10. Only the shift depends on a structure that a learned potential relaxed."]}, "run_times": {"this_property": ["HSE06 single point with band energies (10 atoms, 60 k-points, bands at 5 k-points): 13 s on 16 vCPUs (AMD EPYC).", "r²SCAN single point, 2 runs (10 atoms): 15 s (60 k-points) and 27 s (144 k-points) on 4 vCPUs (Intel Xeon).", "r²SCAN single point with band energies (10 atoms, 96 k-points, bands at 157 k-points): 15 s on 16 vCPUs (Intel Xeon).", "r²SCAN single point with band energies (10 atoms, 96 k-points, bands at 13 k-points): 24 s on 4 vCPUs (Intel Xeon).", "r²SCAN+SOC single point with band energies (10 atoms, 60 k-points, with a search for the band edges over many further k-points): 15 s on 16 vCPUs (Intel Xeon).", "Together these used 16 vCPU-minutes.", "Of these, the runs added for a study of the band edges with spin–orbit coupling (methods run: r²SCAN, r²SCAN+SOC) used 12 vCPU-minutes.", "A calculation may also rest on runs that weren't added for it."]}}